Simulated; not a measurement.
{"formula": "C16H14N2OS2", "space_group": "C2", "property": "orbital make-up of the electronic states", "method": {"name": "r²SCAN+rVV10, with Löwdin's projections of the states", "program": "our DFT code", "known_error": "In our tests on 61 crystals, our DFT code and VASP agreed within 0.05 eV on a centre and 1 point on a share nine times in ten, but another choice of orbitals often changes a share by 10 to 60% of itself, and typically moves a centre by 0.1 eV, or by 0.3 for an early metal's d and 0.7 for a metal's p."}, "notes": ["Our DFT code projects the states on free atoms' orbitals, made orthogonal by Löwdin's method, and our own script averages over energy, so counts and shares are approximate.", "A shell's centre is the mean energy of the middle 80% of its filled states, over all its element's atoms, and its marks are the means around their 10% and 90% points. Its count includes its share of the bonds, so a formally empty shell has one too.", "Energies are from the valence-band top, and states are counted down to −12 eV. A shell may have gaps between its marks, so its centre is a mean and needn't be a level. Weight in a distant band can pull a mark far out, and the centre too.", "The shares of the highest filled and the lowest empty state are means over any states that are degenerate with them. Those within 0.3 eV can differ, since a flatter band nearby can outweigh that state.", "The rest of the states lies in shells that aren't named, such as most elements' outer s, or in no orbital, as between the atoms.", "The remaining notes are on the crystal's structure and ground state.", "In a crystal of molecules, the gap in r²SCAN+rVV10 was typically 35 to 45% narrower than by G₀W₀ in our tests."], "caution": "Some of these results are doubtful; see the notes after them.", "values": {"filled_shells": {"C 2p": {"electrons_per_atom": 2.8, "centre_eV": -4.88, "lower_mark_eV": -9.3, "upper_mark_eV": -1.4}, "H 1s": {"electrons_per_atom": 0.7, "centre_eV": -5.4, "lower_mark_eV": -10.0, "upper_mark_eV": -2.8}, "O 2p": {"electrons_per_atom": 4.6, "centre_eV": -3.47, "lower_mark_eV": -6.8, "upper_mark_eV": -0.6}, "N 2p": {"electrons_per_atom": 3.5, "centre_eV": -3.49, "lower_mark_eV": -4.8, "upper_mark_eV": -2.1}, "S 3p": {"electrons_per_atom": 3.8, "centre_eV": -2.77, "lower_mark_eV": -6.6, "upper_mark_eV": -0.3}}, "shares_within_0.3_eV_of_the_valence_band_top_percent": {"C 2p": 39, "S 3p": 36, "N 2p": 14, "O 2p": 6, "H 1s": 3, "the rest": 2}, "shares_within_0.3_eV_of_the_conduction_band_bottom_percent": {"C 2p": 66, "S 3p": 14, "N 2p": 13, "H 1s": 2, "O 2p": 1, "the rest": 5}, "shares_of_the_highest_filled_state_percent": {"S 3p": 38, "C 2p": 36, "N 2p": 14, "O 2p": 8, "H 1s": 3, "the rest": 2}, "shares_of_the_lowest_empty_state_percent": {"C 2p": 67, "N 2p": 13, "S 3p": 12, "H 1s": 2, "O 2p": 1, "the rest": 5}}, "structure": {"cell": {"a": 15.82, "b": 10.487, "c": 9.698, "beta": 107.09}, "sites": [["C", "4c", -0.0101, 0, 0.2863], ["C", "4c", 0.0331, 0.4237, 0.6988], ["C", "4c", 0.0515, 0.9189, 0.233], ["C", "4c", 0.0678, 0.7915, 0.2756], ["C", "4c", 0.1021, 0.3365, 0.7593], ["C", "4c", 0.0948, 0.9696, 0.1386], ["C", "4c", 0.1251, 0.7175, 0.226], ["C", "4c", 0.1275, 0.2591, 0.6583], ["C", "4c", 0.1385, 0.3342, 0.9075], ["C", "4c", 0.1537, 0.8975, 0.0906], ["C", "4c", 0.1695, 0.7699, 0.1342], ["C", "4c", 0.1891, 0.6014, 0.6261], ["C", "4c", 0.2099, 0.2602, -0.0107], ["C", "4c", 0.2321, 0.6906, 0.0858], ["C", "4c", 0.2273, 0.3969, 0.3776], ["C", "4c", 0.2311, 0.2554, 0.1383], ["H", "4c", 0.0616, 0.0413, 0.8039], ["H", "4c", 0.0259, 0.0791, 0.3511], ["H", "4c", 0.0343, 0.7496, 0.3474], ["H", "4c", 0.0427, 0.9458, 0.6479], ["H", "4c", 0.0819, 0.0677, 0.1032], ["H", "4c", 0.1087, 0.3984, 0.9678], ["H", "4c", 0.1365, 0.6187, 0.2582], ["H", "4c", 0.1249, 0.5793, 0.5507], ["H", "4c", 0.1869, 0.9403, 0.0187], ["H", "4c", 0.2295, 0.6517, 0.5702], ["H", "4c", 0.1801, 0.4465, 0.4203], ["H", "4c", 0.2333, 0.9651, 0.6615], ["H", "4c", 0.2229, 0.5144, 0.6741], ["H", "4c", 0.232, 0.8352, 0.5391], ["O", "4c", 0.2401, 0.5756, 0.106], ["N", "4c", 0.0228, 0.4962, 0.3507], ["N", "4c", 0.1464, 0.1981, 0.5721], ["S", "4c", 0.166, 0.6962, 0.7661], ["S", "4c", 0.1573, 0.3095, 0.2265]], "relaxed_in": "r²SCAN+rVV10", "starting_structure": "a measured one from the Crystallography Open Database"}, "ground_state": {"method": "r²SCAN+rVV10", "program": "our DFT code", "energy_above_hull_meV_per_atom": 270, "magnetic_order": "none"}, "notes_on_the_results": {"notes": ["What a shell has below the lowest energy that is counted, as in the 2s bands of N, O and F, is left out, so its count can be short. That limit may run through a band here, so the marks and centres of H 1s may depend on it.", "The remaining notes are on the crystal's structure and ground state.", "Its volume ends 7% smaller than in the measured structure from which it began. The calculation leaves out thermal and zero-point expansion."]}, "run_times": {"this_property": ["Our DFT code, r²SCAN+rVV10 single point with density of states (70 atoms, 3×3×3 k-mesh, 294-point k-mesh for the density of states): 4.3 min on 16 vCPUs (AMD EPYC)."]}}